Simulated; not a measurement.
{"film": "amorphous In–Ga–Zn oxide (In:Ga:Zn = 3:1:2)", "defect": "one added H", "method": "Plane-wave PAW DFT in VASP 6.6.1, with the potentials In_d, Ga_d_GW, Zn, O and H, at 450 eV, in a periodic amorphous cell of about 72 metal atoms, made self-consistent at the one k-point (¼, ¼, ¼). Each run begins with a rough one in PBEsol, which in a charged cell gives a BRMIX warning, as it starts from neutral atoms. Every run is a single point at a structure that r²SCAN relaxed in our DFT code, in a cell that a learned potential had quenched. A defect's structure is a minimum from a search about one site. It needn't be the lowest there, nor its charge the stable one. The cell has one defect for about 100 O, and a uniform background cancels any charge. Its O are matched to the perfect film's by the least movement, which also names any vacant site, and a distance from the defect is from the nearest of that site and its H. r²SCAN and LAK are meta-GGAs, and HSE06 is a screened hybrid. A quadrupole coupling, as NMR sees it, is C_Q = eQV_zz/h, where V_zz is the largest principal value in size of the electric field gradient at the nucleus, with the atoms at rest and no spin. η is that tensor's asymmetry, from 0 to 1, and near 1 the sign of C_Q means little. Q is 2.85783 for ²H, −25.58 for ¹⁷O, 772 for ¹¹⁵In, 107 for ⁷¹Ga and 122 for ⁶⁷Zn, in mb (Pyykkö, Mol. Phys. 116, 1328, 2018), the last good to 8%. The cores are frozen, so their polarisation is left out. The atoms described are any H, any hydroxyl's O, the nearest metal to any H on metal and, where electrons are trapped, the nearby metal or pair of metals whose spheres gain most s electrons in r²SCAN. Beside an H, those must also match the metals that hold the electrons in our DFT code. If that leaves no O or no metal, the most changed one is added, which is that within 4 Å whose 1s level the defect moves most, up or down. In, Ga and Zn count as bonded to O within 2.65, 2.35 and 2.5 Å, and to H within 2.45, 2.2 and 2.25, and H to O within 1.3.", "film's_making": "The film is modelled by 7 cubic, periodic and stoichiometric cells of 168 atoms, with no surface and no hydrogen of their own. A learned potential cooled each from a melt, at 10 K/ps from 1,900 to 700 K, at no pressure. 1 more of this film's cells was dropped for beginning to crystallise. r²SCAN relaxed the cells to zero pressure, though a cube keeps a shear stress of about 1 GPa, and aged them: it put a vacancy (neutral, and +2) or a proton at each O, or a hydride beside each metal atom, relaxed, undid that and relaxed again, and kept any form that was over 0.04 eV lower with no O–O or metal–metal bond. A wider search can still find lower ones. A sputtered or ALD film isn't made so, and its structure may differ.", "known_errors": "Against PySCF's r²SCAN with all electrons in 11 small molecules, the gradients at In, Ga and Zn were on average 10 to 12% too small with the usual potentials, and 2 to 4% with semicore ones, which free the next s and p shells. With either they were about 4% too small at O, and 3% too large at H. In four cells of amorphous InGaZnO₄, semicore potentials raised In's by 10%, Ga's by 9% and Zn's by 4%. No value here is corrected for that. In five defects' cells with the usual potentials, a cutoff of 600 eV or four k-points moved an element's in r²SCAN by under 1% on average. No larger cell was tried, and no second code has repeated a film.", "lab_check": "Against seven measured couplings of Zn, Ga and O in crystalline oxides and hydroxides, r²SCAN's median miss was 20%, which misses our bar of 15%, LAK's 20% and HSE06's 18%. r²SCAN's were 20 to 26% too small at three Ga, 43% at the one Zn, and up to 17% too large at three O. With semicore potentials, which we tried afterwards, its median miss was 18%. We found none at In or H, or in a film.", "series": "Quadrupole couplings: added H atoms in amorphous In–Ga–Zn oxide (In:Ga:Zn = 3:1:2)", "cell": {"name": "cell 1, site 99", "atoms_with_no_defect": "In36 Ga12 Zn24 O96", "side_Å": 12.97, "film's_density_g/cm³": 6.19}, "charge": "−1", "hydrogen_is": "H on metal", "atoms_within_4_Å_of_the_defect_or_described_below,_by_their_numbers_in_this_cell,_xyz_in_Å": "H 168: 0.00 0.00 0.00; Zn 69: -0.90 -0.49 -1.37; In 20: -0.05 1.80 0.55; O 72: -0.11 -2.37 -0.95; O 141: -1.28 1.92 -1.17; O 81: -1.57 -1.44 1.61; O 85: 0.05 0.91 2.53; O 124: 1.69 1.93 -0.83; In 6: 0.16 -2.58 1.16; O 139: 0.52 -0.11 -2.80; O 111: 1.71 -1.43 1.91; Zn 51: 0.35 1.88 -2.32; Zn 70: 3.07 0.58 -0.69; O 126: -2.83 -0.97 -1.22; Ga 39: -1.20 -0.36 3.03; Zn 55: 2.07 0.32 2.62; In 0: 1.51 -2.06 -2.43; O 167: 3.11 -1.36 -1.13; O 165: 3.34 0.97 1.21; In 1: -3.10 -2.23 0.50; O 88: 0.47 3.40 1.77", "about_this_form": ["This form came from a search for H on metal, which usually isn't the lowest at this charge: in r²SCAN a hydroxyl beside a metal–metal bond is often lower.", "The film doesn't go back once this defect is undone, so its changes include a lasting rearrangement."], "nuclei": [{"nucleus": "²H of atom 168", "is": "an H on metal", "neighbours_(and_how_many_O_each_metal_has)": "Zn at 1.71 Å (4 O), In at 1.88 Å (4 O); nearest O at 2.55 and 2.59 Å", "C_Q_MHz": {"r²SCAN": 0.051, "LAK": 0.053, "HSE06": 0.053}, "η": {"r²SCAN": 0.57, "LAK": 0.57, "HSE06": 0.56}}, {"nucleus": "¹⁷O of atom 88", "is": "the most changed O within 4 Å", "neighbours_(and_how_many_O_each_metal_has)": "Ga at 1.84 Å (5 O), In at 2.07 Å (4 O), In at 2.15 Å (6 O)", "from_the_defect_Å": 3.86, "in_the_perfect_film": "Ga at 1.82 Å (5 O), In at 2.05 Å (5 O), In at 2.16 Å (6 O)", "moved_from_there_Å": 0.34, "in_the_perfect_film_in_r²SCAN": {"C_Q_MHz": 4.33, "η": 0.42}, "C_Q_MHz": {"r²SCAN": 4.85, "LAK": 4.49, "HSE06": 5.11}, "η": {"r²SCAN": 0.3, "LAK": 0.32, "HSE06": 0.27}}, {"nucleus": "⁶⁷Zn of atom 69", "is": "the nearest metal to an H on metal", "neighbours": "O at 1.99, 2.06, 2.09 and 2.44 Å; H at 1.71 Å; nearest metal Zn at 2.85 Å", "from_the_defect_Å": 1.71, "in_the_perfect_film": "O at 1.98, 1.98, 2.06 and 2.09 Å; nearest metal In at 2.92 Å", "moved_from_there_Å": 1.03, "in_the_perfect_film_in_r²SCAN": {"C_Q_MHz": 25.2, "η": 0.7}, "C_Q_MHz": {"r²SCAN": -13.3, "LAK": -13.5, "HSE06": -13.6}, "η": {"r²SCAN": 0.1, "LAK": 0.13, "HSE06": 0.14}}], "other_atoms_within_4_Å": {"columns": "the atom (and its neighbours), its distance from the defect in Å, C_Q in MHz in the perfect film in r²SCAN, the same here in r²SCAN, LAK and HSE06, and η here in r²SCAN", "rows": ["In 20 (4 O and 1 H, was 5 O) 1.88 -429 321 316 339 0.96", "O 72 (In3Zn) 2.55 1.26 1.56 1.40 1.74 0.68", "O 141 (In2Zn2, was In2Zn) 2.59 3.75 2.71 2.55 2.88 0.18", "O 81 (In2Ga) 2.67 5.38 5.59 5.20 5.82 0.47", "O 85 (InGa2Zn) 2.69 3.19 -3.32 -3.15 -3.44 0.59", "O 124 (InGaZn2) 2.70 2.81 -2.22 -2.11 -2.33 0.81", "In 6 (5 O) 2.83 -137 127 126 132 0.93", "O 139 (In2Zn2) 2.85 2.95 4.38 4.09 4.61 0.34", "O 111 (In2Zn) 2.93 4.09 4.15 3.78 4.39 0.35", "Zn 51 (4 O) 3.01 -7.7 -13.8 -14.1 -14.5 0.28", "Zn 70 (4 O) 3.20 -15.2 14.9 15.2 15.2 0.93", "O 126 (In3Zn) 3.23 2.22 1.33 1.25 1.39 0.76", "Ga 39 (4 O) 3.28 10.2 -7.6 -7.6 -7.9 0.64", "Zn 55 (5 O) 3.35 26.3 25.8 26.4 26.1 0.53", "In 0 (6 O) 3.53 113 85 83 90 0.67", "O 167 (In3Zn) 3.58 -1.43 1.34 1.22 1.49 0.65", "O 165 (InZn3) 3.68 3.02 3.26 3.08 3.38 0.91", "In 1 (5 O) 3.85 130 136 134 144 0.79"]}, "run_times": ["r²SCAN ground state, with core levels and field gradients, in VASP, 2 runs (168 to 169 atoms): 529 to 645 s each on 16 vCPUs (AMD EPYC, Intel Xeon).", "LAK ground state, with core levels and field gradients, in VASP (169 atoms): 1,045 s on 16 vCPUs (AMD EPYC).", "HSE06 ground state, with core levels and field gradients, in VASP (169 atoms): 3,298 s on 16 vCPUs (AMD EPYC)."]}